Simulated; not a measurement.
{"formula": "Rb2Se2", "space_group": "P-62m", "property": "doping limits", "method": {"name": "r²SCAN+rVV10 supercells of the charged native defects, at one k-point, corrected for their size, and set against HSE06's band edges", "program": "VASP 6.6.1, with our DFT code for the band edges and the permittivity, and pydefect 0.10.1 for the correction", "known_error": "Where two crystals' limits differed by 0.75 eV or more, the one with the lower value had reached the higher measured carrier density in 26 of 26 p-type pairs, mostly against three oxides, and 36 of 47 n-type ones, and in wide gaps the limits can be too hopeful by 0.7 eV or more."}, "notes": ["The limits are from vacancies of Rb and Se; the vacancy of a whole Se₂ group; interstitial Rb and Se; the antisites Rb on Se and Se on Rb. Net charges are in brackets, with any spin. The elements' usual charges are no guide here, so each is taken with its electrons paired at growing charges of both signs, up to one that is too great for it, and beyond 4 only as far as its ions' full charges lead. One that involves only Rb keeps its usual charge, though. Unpaired electrons are tried where one of those states has a level for them. A listed state needn't be the defect's stable one anywhere in the gap, and at a high charge may include carriers that the host traps beside it. A defect that rebuilds its bonds in a way that wasn't calculated may cost less, which would make a limit too hopeful. No group was calculated as an interstitial. The supercell has 48 atoms, and its images lie 11.1 Å apart. There, at one mean-value k-point, away from Γ, VASP relaxed 82 defect structures with PBEsol, and then, with r²SCAN+rVV10, each defect's best at each charge that it held. A relaxation stops, often at its first step in the second functional, once it is predicted to gain under 4 meV more in the first or 8 meV in the second, and that gain is counted. One that runs out of steps may have up to 50 meV left. The size correction (after Kumagai and Oba) uses a static permittivity of 4.7 to 6.8 by axis.", "A limit is the Fermi level at which the first of these native defects costs nothing, and says nothing of whether a dopant dissolves or is shallow.", "The remaining notes are on the crystal's structure and ground state.", "A real form can lie above another if it is made at high pressure or temperature. DFT can also misrank two forms, as r²SCAN puts rutile above anatase, and hcp Co above bcc.", "The gap in r²SCAN+rVV10 is typically 20 to 30% too narrow, by our tests."], "caution": "Some of these results are doubtful; see the notes after them.", "values": {"host_band_gap_eV": 1.87, "p_type_limit_above_valence_band_eV": -0.24, "n_type_limit_below_conduction_band_eV": null, "growth_for_these_limits": "the best for each doping", "are_only_lower_bounds": true}, "structure": {"cell": {"a": 9.272, "c": 6.145}, "sites": [["Rb", "3f", 0.3134, 0, 0], ["Rb", "3g", 0.6479, 0, 0.5], ["Se", "2e", 0, 0, 0.3045], ["Se", "4h", "1/3", "2/3", 0.1969]], "relaxed_in": "r²SCAN+rVV10", "starting_structure": "a calculated one from the Materials Project"}, "ground_state": {"method": "r²SCAN+rVV10", "program": "our DFT code", "energy_above_hull_meV_per_atom": 14, "magnetic_order": "none"}, "notes_on_the_results": {"notes": ["Aligned by the mean electrostatic potential, HSE06's valence-band top lies 0.35 eV below r²SCAN+rVV10's, and its conduction-band bottom 0.36 eV above r²SCAN+rVV10's, whose gap is 1.17 eV with the supercell's settings. The chemical potentials are bounded by the crystal's competing phases, calculated in our DFT code with r²SCAN+rVV10 at 0 K. Any lower form of its own formula is ignored.", "p-type limit: −0.24 eV, counted from the valence-band top into the gap, and so inside the band. Only with the Fermi level there would interstitial Rb (+) cost nothing. By HSE06's edges that is too near the edge to tell whether p-type doping is hindered. This is in the growth that favours p-type doping most, with chemical potentials, counted from the elements at 0 K, of −1.79 eV for Rb and −0.42 eV for Se, in equilibrium with solid Rb₂Se₃ from the Materials Project.", "In that growth, with the Fermi level at the valence-band top, the formation energies, in the order in which the donors would pin it, are 0.24 eV for interstitial Rb (+), 0.84 eV for interstitial Se (2+), 1.32 eV for the Se₂ vacancy (2+), 0.83 eV for Se on Rb (+), 0.90 eV for interstitial Se (+, spin 1/2) and 1.62 eV for Rb on Se (+). Interstitial Rb (+) has 6 Se at 3.28 to 3.43 Å and 5 Rb at 3.30 to 3.55 Å.", "n-type limit: not settled, since the whole cell rearranged around interstitial Se (4−) and one form of Rb on Se (3−), which might pin first. The structures that did settle put it at −0.01 eV or more, counted from the conduction-band bottom into the gap. Only with the Fermi level at that value would the Se vacancy (2−) cost nothing. This is in the same growth.", "In that growth, with the Fermi level at the conduction-band bottom, the formation energies, in the order in which the acceptors would pin it, are 0.03 eV for the Se vacancy (2−), 0.07 eV for interstitial Se (2−), 0.12 eV for the Rb vacancy (−), 0.77 eV for the Se vacancy (4−), 0.60 eV for Se on Rb (3−), 0.48 eV for Se on Rb (2−, spin 1/2), 1.06 eV for Rb on Se (3−), 0.39 eV for Se on Rb (−), 1.25 eV for Rb on Se (2−, spin 1/2), 1.94 eV for the Se₂ vacancy (2−), 2.50 eV for the Se₂ vacancy (−, spin 1/2) and 3.17 eV for Rb on Se (−, spin 1). Where a defect costs more at a greater charge, by these energies it never takes that charge with the Fermi level in the gap. For the Se₂ vacancy (4−) and a lower form of Rb on Se (−, spin 1) there is only a rough estimate from PBEsol, by which each would pin the Fermi level later. Around the Se vacancy (2−), its nearest Se (at first 2.42 Å away) moves about 0.65 Å inwards, and 4 atoms have between them formed 2 Se–Se bonds of 2.57 to 2.61 Å.", "The Se vacancy (2+), the Se vacancy (+), the Se₂ vacancy (4+), the Se₂ vacancy (3+), interstitial Se (4+), interstitial Se (3+), Rb on Se (3+), Rb on Se (2+), Se on Rb (3+), Se on Rb (2+) and interstitial Se (−) are left out, since each doesn't hold that charge here, and takes electrons from the valence band or from distant atoms. The Se vacancy (3−) is left out, since it doesn't hold that charge here, and gives electrons to the conduction band or to distant atoms. Whether a defect holds a charge was tested only in PBEsol or r²SCAN, so a state that is left out might be held with the Fermi level between r²SCAN's band edge and HSE06's. The p-type limit lies beyond r²SCAN's own band edge, so such a state could pin the Fermi level sooner. A hole or an electron in a wide orbital that is made of a band's own states is taken to move with that band's edge from r²SCAN to HSE06. The formation energies above include that change, which is 0.36 eV for Rb on Se (−, spin 1).", "A self-trapped hole in the perfect crystal, which isn't counted here, costs nothing with the Fermi level 0.23 eV above the valence-band top, so by this method it pins the Fermi level there first.", "The remaining notes are on the crystal's structure and ground state.", "The crystal lies 14 meV per atom above another structure of this formula, one built by analogy with a form of RbTe, in space group Pbam."]}, "run_times": {"this_property": ["Our DFT code, r²SCAN single point, 2 runs (12 atoms): 17 s (36 k-points) and 27 s (96 k-points) on 4 vCPUs (AMD EPYC).", "Our DFT code, r²SCAN single point with band energies (12 atoms, 36 k-points, bands at 44 k-points): 20 s on 16 vCPUs (AMD EPYC).", "Our DFT code, r²SCAN single point with band energies, 2 runs (12 atoms, 36 k-points): 22 s (bands at 6 k-points) and 25 s (bands at 12 k-points) on 4 vCPUs (AMD EPYC).", "Our DFT code, HSE06 single point with band energies (12 atoms, 45 k-points, bands at 1 k-point): 81 s on 16 vCPUs (AMD EPYC).", "Our DFT code, r²SCAN single point with band energies (12 atoms, 80 k-points, bands at 4 k-points): 17 s on 4 vCPUs (AMD EPYC).", "Our DFT code, r²SCAN DFPT Γ-point phonons, permittivity and Born charges with their ground state (12 atoms, 45 k-points, further k-points of its own for the field's response): 79 s on 16 vCPUs (AMD EPYC).", "pydefect, finite-size charge corrections, 102 runs: 2 to 4 s each on 4 vCPUs, summing to 4.1 min.", "Its runs, timed or not, include those on the perfect crystal, and any on an element, but not those behind its hull of competing phases."]}}